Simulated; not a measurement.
{"formula": "TaAl3", "space_group": "I4/mmm", "property": "relaxed structure and ground state", "method": {"name": "LAK", "program": "VASP 6.6.1", "in_general": "The crystal is relaxed with density functional theory in VASP, a plane-wave PAW code, using LAK, a meta-GGA functional, with spin. DFT starts from a learned potential's guess (PET-MAD or PET-OMat) where that lies near the starting structure, and from the starting structure too where the guess goes far. A few collinear magnetic orders are tried wherever a moment survives, and the relaxation keeps the starting symmetry unless such an order lowers it. All this is at 0 K, for perfectly ordered crystals, without zero-point energy, spin–orbit coupling, a Hubbard U or long-range dispersion forces. VASP gives the energies, forces and stresses, and our own optimiser moves the atoms and the cell, with the stress corrected for the finite cutoff."}, "values": {"volume_Å3_per_atom": 15.86, "density_g_per_cm3": 6.85, "formation_energy_eV_per_atom": -0.366, "band_gap_eV": 0.0, "magnetic_order": "none"}, "structure": {"cell": {"a": 3.855, "c": 8.541}, "sites": [["Ta", "2a", 0, 0, 0], ["Al", "2b", 0, 0, 0.5], ["Al", "4d", 0, 0.5, 0.25]], "relaxed_in": "LAK", "starting_structure": "a measured one from the Crystallography Open Database", "before_relaxation": {"space_group": "I4/mmm", "cell": {"a": 3.841, "c": 8.54}, "sites": [["Ta", "2a", 0, 0, 0], ["Al", "2b", 0, 0, 0.5], ["Al", "4d", 0, 0.5, 0.25]]}}, "measured": ["Measured at an unlisted temperature: a = 3.841 Å and c = 8.540 Å (Condron et al., Inorganic Chemistry, 2003; COD 4312726). The relaxed volume is 0.7% larger."], "notes_on_the_results": {"notes": ["Relaxed TaAl₃: space group I4/mmm, 4 atoms in the primitive cell, 15.86 Å³ per atom, 6.85 g/cm³", "Neighbours: Ta has 12 Al (4 at 2.73 and 8 at 2.88 Å) [cuboctahedron]. Al1 has 4 Ta at 2.73 Å and 8 Al at 2.88 Å [cuboctahedron]. Al2 has 8 Al (4 at 2.73 and 4 at 2.88 Å) and 4 Ta at 2.88 Å [cuboctahedron]. The shortest Ta–Ta distance is 3.85 Å.", "Formation energy: −0.366 eV per atom, from bcc Ta (space group Im-3m) and fcc Al (space group Fm-3m).", "Magnetism: no moments survive from a start with parallel spins.", "Band gap (LAK): none, as the valence and conduction bands overlap, by at least 0.52 eV. The density of states at the Fermi level, averaged over about 0.1 eV, is 0.17 per eV per atom."]}, "run_times": {"this_calculation": ["VASP, LAK single point (4 atoms, 75 k-points, spin-polarised, light settings): 41 s on 4 vCPUs (AMD EPYC).", "The learned potential PET-OMat, finite-difference Hessian to precondition DFT's relaxation, 2 runs (4 atoms): 7 to 10 s each on 4 vCPUs (Intel Xeon).", "VASP, LAK relaxation (4 atoms, 400 k-points, 3 steps): 1.9 min on 4 vCPUs (AMD EPYC).", "VASP, LAK relaxation (4 atoms, 2,025 k-points, 3 steps): 2.6 min on 16 vCPUs (AMD EPYC).", "VASP, LAK single point with band energies (4 atoms, 800 k-points, bands at 730 k-points): 9.5 min on 4 vCPUs (AMD EPYC).", "Together these used 92 vCPU-minutes."]}}